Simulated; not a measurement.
{"formula": "Cs3Y2PaS6", "space_group": "C2/m", "property": "band gap", "method": {"name": "HSE06, without phonons or spin–orbit coupling", "program": "dft", "known_error": "In our tests HSE06 left no gap in two magnets that are measured to have one of about 1 eV or more."}, "notes": ["The calculation keeps the crystal's symmetry, so it could miss a gap that needs orbitals or charges to order, or atoms to pair.", "The remaining notes are on the crystal's structure and ground state.", "Few compounds of Pa have been made, so a missing competing phase is likelier than usual.", "A partly filled 5f shell has several states in r²SCAN, and a calculation can end in one that is up to 0.1 eV per atom above the lowest, with another gap and another ranking of the magnetic orders.", "r²SCAN puts the filled 5f levels of protactinium too high and the empty ones too low, which can close a gap.", "r²SCAN+rVV10 can give a metal moments that are too large, or that the real one lacks, and can choose the wrong order."], "caution": "The crystal's structure or ground state is in some doubt; see the notes after the results.", "values": {"band_gap_eV": 0.0}, "structure": {"cell": {"a": 7.036, "b": 12.187, "c": 8.377, "beta": 106.26}, "sites": [["Cs", "2a", 0, 0, 0], ["Cs", "4g", 0, 0.3321, 0], ["Y", "4h", 0, 0.1666, 0.5], ["Pa", "2d", 0, 0.5, 0.5], ["S", "4i", 0.2291, 0, 0.6849], ["S", "8j", 0.2278, 0.3337, 0.6844]], "relaxed_in": "r²SCAN+rVV10", "starting_structure": "a calculated one from the Alexandria database"}, "ground_state": {"method": "r²SCAN+rVV10", "program": "dft", "energy_above_hull_meV_per_atom": 23, "band_gap_eV": 0.0, "band_gap_with_spin_orbit_eV": 0.0, "magnetic_order": "antiferromagnetic"}, "notes_on_the_results": {"notes": ["The remaining notes are on the crystal's structure and ground state.", "The ground state's moments on protactinium are the spins alone, without the orbital moments that spin–orbit coupling brings. The real moments on protactinium, and their order, may be quite different, or they may vanish."]}, "run_times": {"this_property": ["HSE06 single point with band energies, 2 runs (24 atoms, 16 k-points, bands at 6 k-points, spin-polarised): 11 to 16 min each on 32 vCPUs (Intel Xeon).", "PBEsol+U single point, 3 runs (24 atoms, 4 k-points, spin-polarised): 30 to 40 s each on 4 vCPUs (Intel Xeon), summing to 1.8 min.", "PBEsol+U search for the lowest filling of the orbitals (24 atoms, 4 k-points, spin-polarised, light settings): 54 s on 4 vCPUs (Intel Xeon).", "Together these used 15 vCPU-hours."]}}